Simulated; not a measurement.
{"formula": "ZnGeO3", "space_group": "R3c", "property": "point defect", "of": {"defect": "Cl on O's site"}, "method": {"name": "r²SCAN supercell at one k-point, searched from several starting structures in PBEsol, relaxed in VASP, given its energies by single points in our DFT code, corrected for its size, and set against HSE06's band edges", "program": "VASP 6.6.1 for the supercells' structures, with our DFT code for their energies, our DFT code for the band edges and the permittivity, and pydefect 0.10.1 for the correction", "known_error": "Twenty donors' levels were 0.15 eV from measured ones on average, but the seven deeper than 0.1 eV were 0.4 off and the worst 1.4; formation energies were 0.5 eV off for Schottky and Frenkel pairs, nearly all in halides, and a like calculation of neutral oxygen vacancies was 0.8 eV off. All those tests but the oxygen vacancies' had VASP's energies for the supercells, and not our DFT code's. The cells weren't relaxed again in our DFT code, which would usually change the energies only slightly."}, "notes": ["Charges from +1 to −1 were calculated, in a supercell of 80 atoms whose images lie 10.0 Å apart. There, at one mean-value k-point, away from Γ, VASP relaxed ten defect structures with PBEsol, and then, with r²SCAN, the best at each charge that the defect held. A relaxation stops, often at its first step in the second functional, once it is predicted to gain under 4 meV more in the first or 8 meV in the second, and that gain is counted. One that runs out of steps may have up to 50 meV left. The size correction (after Kumagai and Oba) uses a static permittivity of 14 to 26 by axis.", "The remaining notes are on the crystal's structure and ground state.", "The gap of an oxide of Zn, Cd, In or tetravalent Sn in r²SCAN is often half the real one."], "caution": "Some of these results are doubtful; see the notes after them.", "structure": {"cell": {"a": 5.016, "c": 13.051}, "sites": [["Zn", "6a", 0, 0, 0], ["Ge", "6a", 0, 0, 0.2238], ["O", "18b", 0.0542, 0.345, 0.2967]], "relaxed_in": "r²SCAN", "starting_structure": "a calculated one from the Open Quantum Materials Database"}, "values": {"host_band_gap_eV": 3.68, "stable_charges": [1, 0], "further_charges_may_be_stable": true, "transition_levels": [{"charges": "+1/0", "above_valence_band_eV": 3.67, "below_conduction_band_eV": 0.01, "kind": "shallow donor"}], "formation_energy_with_fermi_level_at_valence_band_top_eV": {"+1": 0.13, "0": 3.79}, "formation_energy_with_fermi_level_in_mid_gap_eV": 1.97, "growth_for_these_energies": {"favours_the_defect": "most", "chemical_potentials_from_elements_at_0_K_eV": {"Cl": -1.73, "O": -2.73}, "in_equilibrium_with": ["the phases into which the crystal would decompose, in its place", "elemental Ge", "solid Zn₂GeO₄ from Alexandria", "solid ZnCl₂ from the Materials Project"]}}, "ground_state": {"method": "r²SCAN", "program": "our DFT code", "energy_above_hull_meV_per_atom": 81, "magnetic_order": "none"}, "notes_on_the_results": {"notes": ["Aligned by the mean electrostatic potential, HSE06's valence-band top lies 0.96 eV below r²SCAN's, and its conduction-band bottom 0.30 eV above r²SCAN's, whose gap is 2.42 eV with the supercell's settings. Unless it is said below, a deep level stays put while those edges move, so its depth changes by that edge's shift.", "The formation energies and levels are from single points in our DFT code with r²SCAN, at the same k-point, on the structures that VASP relaxed: the perfect cell's and the defect's at a charge of +1. The elements' energies are our DFT code's too, as the chemical potentials are. The structures, the spins, the orbitals that decide which states count and the band masses are VASP's. So are r²SCAN's own gap and band edges above.", "The level (+1/0) is shallow: no deeper state of its electron was found by a search that began in PBEsol, and a hydrogen-like model with a calculated band mass of 0.26 free-electron masses binds it by roughly 0.012 eV.", "At a charge of +1, it has 2 Zn at 2.19 to 2.50 Å and 2 Ge at 2.21 to 2.28 Å, where O had 2 Ge at 1.87 to 1.95 Å and 2 Zn at 1.97 to 2.28 Å.", "These energies put the crystal 81 meV per atom above its competing phases of other formulas, so it is taken as level with them, which narrows the chemical potentials' range or fixes them.", "At a charge of −1 the extra electrons spread widely from each of the search's usual starting structures that settled in PBEsol, whose conduction band lies too low. So four distorted starting structures were relaxed again at a k-point where that band lies 0.81 eV higher. None gave a settled structure with those electrons localised in the gap. A DX centre isn't ruled out.", "Cl₂ and O₂ are taken as no richer than at 1000 K and 1 bar, and all else is at 0 K. No growth is in equilibrium with so unstable a crystal. Its own atoms' chemical potentials are on average 0.08 eV higher than those that are used, and one element's may be many times that, which would shift the formation energies, but not the levels. The supercell's shape and volume were held, and the strain around this Cl reaches its images, so the formation energies may be too high or too low.", "Only the nearest neighbours are listed, so longer bonds may be left out. HSE06 often makes so wide a gap too narrow, by a few tenths of an eV or, in the widest, by over 2 eV, so levels may lie further from one edge or both than is given, and one just inside the true gap may be missed. The edges' error also passes into the formation energies of charged states, and of those with a shallow or localised carrier.", "The remaining notes are on the crystal's structure and ground state.", "Another structure of this formula, one from the Materials Project in space group R-3, lies 65 meV per atom below the crystal."]}, "run_times": {"this_property": ["Our DFT code, r²SCAN single point, 3 runs: from 5 s (10 atoms, 98 k-points) to 22 s (80 atoms, 1 k-point, charged cell) on 4 vCPUs (Intel Xeon), summing to 47 s.", "Our DFT code, HSE06 single point (10 atoms, 98 k-points): 15 s on 16 vCPUs (AMD EPYC).", "Our DFT code, r²SCAN single point with band energies (10 atoms, 6×6×6 k-mesh, bands at 4 k-points): 7 s on 4 vCPUs (AMD EPYC).", "Our DFT code, r²SCAN DFPT Γ-point phonons, permittivity and Born charges with their ground state (10 atoms, 162 k-points, further k-points of its own for the field's response): 2.2 min on 4 vCPUs (AMD EPYC 7R43).", "pydefect, finite-size charge corrections, 11 runs: 2 s each on 4 vCPUs, summing to 22 s.", "Its runs, timed or not, include those on the perfect crystal, and any on an element, but not those behind its hull of competing phases."]}}